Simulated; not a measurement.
{"formula": "KAcS2", "space_group": "R-3m", "property": "relaxed structure and formation energy", "method": {"name": "r²SCAN+rVV10", "program": "dft", "known_error": "On compounds with a large volume per atom in our tests, it missed measured formation enthalpies by 0.06 eV per atom and volumes by 1.7% on average."}, "notes": ["A learned potential took the relaxation's first steps, and DFT finished it. No distortion of lower symmetry was looked for, except any that an order of spins or orbitals brings, so the crystal may be unstable against one.", "The values with spin–orbit coupling rest on a further run, with no atom moved. All the others leave it out.", "The hull is built from a list of measured and predicted phases of these elements, in the same method. Most of those were relaxed by a learned potential and then loosely by DFT, which in a few left the potential's cell as it was.", "The formation energy is relative to bcc K, fcc Ac and orthorhombic S₈.", "Our list of phases has no other structure of this formula, so none was compared.", "Actinium has no stable isotope, so this crystal is radioactive.", "The gap in r²SCAN+rVV10 is typically 20 to 30% too narrow, by our tests."], "values": {"formation_energy_eV_per_atom": -2.193, "energy_above_hull_meV_per_atom": 0, "cohesive_energy_eV_per_atom": 4.92, "band_gap_eV": 3.18, "gap_is_direct": false, "least_direct_gap_eV": 3.3, "density_g_per_cm3": 4.47, "volume_Å3_per_atom": 30.68, "magnetic_order": "none", "formation_energy_with_spin_orbit_eV_per_atom": -2.19, "band_gap_with_spin_orbit_eV": 3.12, "least_direct_gap_with_spin_orbit_eV": 3.2, "dimensions_of_bonding": 3, "is_polar": false, "nearest_neighbours_Å": {"Ac–S": 3.0, "K–S": 3.27}, "neighbours": {"K": "6 S at 3.27 Å [KS₆ octahedron, angles 85 to 95°]", "Ac": "6 S at 3.00 Å [AcS₆ octahedron, angles 85 to 95°]", "S": "3 Ac at 3.00 Å and 3 K at 3.27 Å"}, "lowest_mixture_of_other_formulas": [{"formula": "KAc5S8", "space_group": "I-4", "share_of_atoms": 0.7, "formation_energy_eV_per_atom": -2.478, "structure_is_from": "OQMD"}, {"formula": "K2S", "space_group": "Fm-3m", "share_of_atoms": 0.3, "formation_energy_eV_per_atom": -1.27, "structure_is_from": "the Materials Project"}], "energy_above_that_mixture_meV_per_atom": -77}, "structure": {"cell": {"a": 4.41, "c": 21.858}, "sites": [["K", "3a", 0, 0, 0], ["Ac", "3b", 0, 0, 0.5], ["S", "6c", 0, 0, 0.2395]], "relaxed_in": "r²SCAN+rVV10", "before_relaxation": {"source": "a calculated one from the Alexandria database", "space_group": "R-3m", "cell": {"a": 4.435, "c": 22.248}, "sites": [["K", "3a", 0, 0, 0], ["Ac", "3b", 0, 0, 0.5], ["S", "6c", 0, 0, 0.2378]]}}, "notes_on_the_results": {"notes": ["Through its 6 S, Ac shares edges with 6 Ac. That count leaves out K.", "The relaxed crystal is itself among the listed phases, one built by analogy with a form of KLaS₂.", "No moments survive from a start with parallel spins.", "The band gap is indirect, from Γ to the zone-boundary point k = (0, 0.5, 1). The least direct gap lies at the zone-boundary point k = (0, 0.5, 1). Here k is in the reciprocal axes of the conventional cell."]}, "run_times": {"relaxation_and_ground_state": ["The learned potential PET-MAD, first guess at the structure, which DFT may not use (4 atoms): 9 s on 4 vCPUs (AMD EPYC).", "r²SCAN+rVV10 single point, 3 runs (4 atoms): from 7 s (49 k-points) to 10 s (81 k-points, spin-polarised) on 4 vCPUs (AMD EPYC), summing to 26 s.", "r²SCAN+rVV10 relaxation (4 atoms, 81 k-points, 6 steps): 20 s on 4 vCPUs (AMD EPYC).", "r²SCAN+rVV10 single point with band energies, 2 runs (4 atoms, 108 k-points): 7 s (bands at 69 k-points) and 8 s (bands at 23 k-points) on 4 vCPUs (AMD EPYC).", "r²SCAN+rVV10+SOC single point with band energies (4 atoms, 49 k-points, bands at 10 k-points): 20 s on 4 vCPUs (AMD EPYC).", "Together these used 6.0 vCPU-minutes."]}}